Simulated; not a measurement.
{"formula": "Sr2N2Br", "space_group": "C2/c", "property": "refractive index and optical absorption", "method": {"name": "r²SCAN by independent particles, moved to HSE06's gap, without excitons, local fields, phonons or spin–orbit coupling", "program": "dft", "known_error": "We have no test on magnets, and in our tests on 54 other crystals with direct gaps over 1.2 eV, it missed the refractive index measured below the gap by 3% on average."}, "notes": ["The onsets share the error of HSE06's gap. We have no test on such magnets, and in our tests on 44 magnetic insulators of 3d metals HSE06 missed the measured gap by 0.7 eV on average.", "The remaining notes are on the crystal's structure and ground state.", "r²SCAN can choose the wrong magnetic order, or give one to a crystal that really has none."], "caution": "Some of these results are doubtful; see the notes after them.", "values": {"refractive_index_at_long_wavelengths": 2.67, "electronic_permittivity": 7.4, "refractive_index_at_589_nm": 2.02, "refractive_index_at_589_nm_by_polarisation": {"along b": 1.97, "at 6° from c": 1.88, "nearly perpendicular to the bc plane": 2.21}, "birefringence_at_long_wavelengths": 1.269, "birefringence_at_589_nm": 0.336, "abbe_number": null, "onset_of_direct_absorption_at_1_per_μm_eV": 1.18, "onset_above_band_gap_eV": 0.18, "onset_of_direct_absorption_at_10_per_μm_eV": 1.25, "direct_absorption_at_589_nm_per_μm": 28, "efficiency_of_an_ideal_solar_cell_0.5_μm_thick_by_direct_absorption_percent": 26.4}, "structure": {"cell": {"a": 15.155, "b": 4.166, "c": 6.89, "beta": 102.01}, "sites": [["Sr", "8f", 0.1528, 0.2054, 0.16], ["N", "8f", 0.2234, 0.3592, 0.5272], ["Br", "4e", 0, 0.7311, 0.25]], "relaxed_in": "r²SCAN", "starting_structure": "a calculated one from the Alexandria database"}, "ground_state": {"method": "r²SCAN", "program": "dft", "energy_above_hull_meV_per_atom": 3, "magnetic_order": "antiferromagnetic"}, "notes_on_the_results": {"notes": ["Every transition is moved up by 0.79 eV, which makes the least direct gap 1.18 eV, as in HSE06. The band gap in HSE06 is 1.00 eV, and without phonons nothing is absorbed between the two.", "The transition across r²SCAN's least direct gap is weak: its Kane energy 2|p|²/m is 0.06 eV, as a mean over polarisations. No transition at that point up to 3.0 eV higher has a mean Kane energy of 1 eV. But absorption is strong just above that gap, so the transition across the least direct gap doesn't describe the edge.", "Some polarisation reaches 1 per μm at 1.18 eV, and at 1.56 eV all of them do, a spread of 0.38 eV. The first polarisation lies at 21° from b and the last nearly perpendicular to the bc plane, 88° apart.", "Up to 8 eV, the mean ε₂, smoothed by 0.1 eV, has peaks of 11 at 1.6 eV and 5.0 at 3.9 eV.", "Light of 589 nm lies above the direct gap, so the index there is the real part of a complex one, which we haven't tested and which can change fast with the wavelength. The mean index doesn't rise from 656 nm to 486, where it is 2.36 and 1.53, so it has no Abbe number.", "The mean indices, the absorption, its onsets and the efficiency are from n and k averaged over the three principal polarisations, whose permittivities are the eigenvalues of the complex tensor. The electronic permittivity is the mean of those eigenvalues in the static limit, and so needn't be the mean index squared. At 589 nm the three polarisations have indices of 1.88, 1.97 and 2.21, and coefficients 4πk/λ of 6.9, 76 and 1.0 per μm. The onsets that are given for single polarisations are for linear ones, which needn't be these. Where the polarisations differ much, a real film or powder can be far from their mean, depending on its grains' size and orientation. Strong transitions at lower photon energies push at least one polarisation's ε₁ near or below zero there. Local fields and those transitions' lifetimes would move and weaken that resonance, so the values at this wavelength are only rough.", "Sunlight (AM1.5G) offers 48.3 mA/cm² above the band gap of 1.00 eV, of which a film 500 nm thick on a mirror, with no reflection at its front, absorbs 40.8 by direct transitions. With only the radiative loss of a perfect absorber with that gap, a film's efficiency would be 26.4%. That is as uncertain as the absorption near the edge.", "The shift exceeds the gap that it corrects, so the strength of the absorption near the edge is uncertain. Where that absorption is strong, the index is uncertain too, even at long wavelengths. In a magnet one shift for all transitions is crude, and those within an ion's own shell, which colour many such crystals, are missing. Its magnetic order, with its orbitals, has less symmetry than the given structure, and so adds to any difference between polarisations. Domains, or warmth, would average that part out. Local fields, which are strong in a molecule or a molecular ion, would lower the index most along its bonds, and can halve the birefringence.", "The remaining notes are on the crystal's structure and ground state.", "In its magnetic order, a distortion shifts atoms by up to 0.01 Å, which is averaged out in the structure that is given.", "In r²SCAN, a gap as narrow as this crystal's is often half the real one, or less."]}, "run_times": {"this_property": ["HSE06 single point with band energies (20 atoms, 18 k-points, bands at 10 k-points, spin-polarised): 83 s on 16 vCPUs (AMD EPYC 9R45).", "r²SCAN single point with independent-particle optics (20 atoms, 280 k-points, 140-point k-mesh for the optics, 195 bands, k·p interpolation between the k-points, spin-polarised): 4.2 min on 16 vCPUs (AMD EPYC).", "r²SCAN single point with independent-particle optics (20 atoms, 280 k-points, 1 k-point for the optics, 65 empty bands, spin-polarised): 2.1 min on 16 vCPUs (AMD EPYC).", "Together these used 2.1 vCPU-hours."]}}